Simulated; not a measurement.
{"formula": "Ag5SbS4", "space_group": "Cmc2_1", "property": "the gap and the moments in a hybrid functional", "method": {"name": "a hybrid functional, starting from the crystal as relaxed in r²SCAN", "program": "dft", "settings": {"hybrid": "B3LYP"}, "run_in": "B3LYP", "as_run": ["The DFT code calculated the crystal as relaxed in r²SCAN, with no atom moved, in B3LYP, which has 20% exact exchange at every range, with parameters fitted to molecules."], "in_general": "Bands and any moments are made self-consistent in the hybrid from the ground state's magnetic order, with atoms held and without spin–orbit coupling. The less a crystal screens, the more exact exchange it needs. In our tests against 125 nonmagnetic solids' measured gaps, HSE06 was mostly nearer where PBE0 gave under 5 eV, which averaged 0.5 too wide. PBE0 was nearer above. Beyond 6.5 eV both fell short. The DFT code gives the levels and the moments, and our own scripts find the band edges among them."}, "notes": ["The DFT code calculated the crystal as relaxed in r²SCAN, with no atom moved, in B3LYP, which has 20% exact exchange at every range, with parameters fitted to molecules."], "values": {"band_gap_by_B3LYP_in_eV": 1.92}, "structure": {"cell": {"a": 7.79, "b": 12.387, "c": 8.811}, "sites": [["Ag", "4a", 0, 0.1426, 0], ["Ag", "8b", 0.1927, 0.0592, 0.3485], ["Ag", "8b", 0.1845, 0.3776, 0.161], ["Sb", "4a", 0, 0.3267, 0.5645], ["S", "4a", 0, 0.0254, 0.6522], ["S", "4a", 0, 0.4843, 0.9713], ["S", "8b", 0.2318, 0.2659, 0.3974]], "relaxed_in": "r²SCAN", "starting_structure": "a measured one from the Crystallography Open Database"}, "notes_on_the_results": {"notes": ["Band gap (B3LYP): 1.92 eV, direct, at Γ. r²SCAN's own gap is 1.01 eV, and direct."]}, "run_times": {"this_calculation": ["B3LYP single point with band energies (20 atoms, 45 k-points, bands at 5 k-points): 2.1 min on 16 vCPUs (AMD EPYC)."]}}